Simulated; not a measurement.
{"formula": "RbTl2TaSe4", "space_group": "I-42m", "property": "orbital make-up of the electronic states", "method": {"name": "r²SCAN+rVV10, with Löwdin's projections of the states", "program": "our DFT code", "known_error": "In our tests on 61 crystals, our DFT code and VASP agreed within 0.05 eV on a centre and 1 point on a share nine times in ten, but another choice of orbitals often changes a share by 10 to 60% of itself, and typically moves a centre by 0.1 eV, or by 0.3 for an early metal's d and 0.7 for a metal's p."}, "notes": ["Our DFT code projects the states on free atoms' orbitals, made orthogonal by Löwdin's method, and our own script averages over energy, so counts and shares are approximate.", "A shell's centre is the mean energy of the middle 80% of its filled states, over all its element's atoms, and its marks are the means around their 10% and 90% points. Its count includes its share of the bonds, so a formally empty shell has one too.", "Energies are from the valence-band top, and states are counted down to −17 eV. A shell may have gaps between its marks, so its centre is a mean and needn't be a level. Weight in a distant band can pull a mark far out, and the centre too.", "The shares of the highest filled and the lowest empty state are means over any states that are degenerate with them. Those within 0.3 eV can differ, since a flatter band nearby can outweigh that state.", "The rest of the states lies in shells that aren't named, such as most elements' outer s, or in no orbital, as between the atoms. Most metals' empty p shells aren't projected on, so their neighbours' counts and shares take in part of that weight.", "These states are calculated without spin–orbit coupling, which would split Rb 4p, Se 4p, Ta 5d and Tl 6p.", "The remaining notes are on the crystal's structure and ground state.", "The gap in r²SCAN+rVV10 is typically 20 to 30% too narrow, by our tests.", "With spin–orbit coupling a gap in r²SCAN+rVV10 is usually too narrow, so it needn't be nearer the real one than the gap without."], "values": {"filled_shells": {"Rb 4p": {"electrons_per_atom": 6.0, "centre_eV": -10.32, "lower_mark_eV": -10.6, "upper_mark_eV": -10.2}, "Tl 6s": {"electrons_per_atom": 1.9, "centre_eV": -4.02, "lower_mark_eV": -5.3, "upper_mark_eV": -0.5}, "Tl 6p": {"electrons_per_atom": 1.0, "centre_eV": null, "lower_mark_eV": null, "upper_mark_eV": -0.8}, "Ta 5d": {"electrons_per_atom": 3.7, "centre_eV": null, "lower_mark_eV": null, "upper_mark_eV": -0.7}, "Se 4p": {"electrons_per_atom": 4.6, "centre_eV": -1.59, "lower_mark_eV": -3.3, "upper_mark_eV": -0.4}}, "shares_within_0.3_eV_of_the_valence_band_top_percent": {"Se 4p": 68, "Tl 6s": 19, "Ta 5d": 10, "Tl 6p": 2, "the rest": 3}, "shares_within_0.3_eV_of_the_conduction_band_bottom_percent": {"Ta 5d": 48, "Tl 6p": 25, "Se 4p": 18, "the rest": 8}, "shares_of_the_highest_filled_state_percent": {"Se 4p": 73, "Tl 6s": 18, "Ta 5d": 4, "Tl 6p": 2, "the rest": 3}, "shares_of_the_lowest_empty_state_percent": {"Ta 5d": 43, "Tl 6p": 32, "Se 4p": 13, "the rest": 12}}, "structure": {"cell": {"a": 7.869, "c": 8.208}, "sites": [["Rb", "2a", 0, 0, 0], ["Tl", "4c", 0, 0.5, 0], ["Ta", "2b", 0, 0, 0.5], ["Se", "8i", 0.1799, 0.1799, 0.3381]], "relaxed_in": "r²SCAN+rVV10", "starting_structure": "a calculated one from the Open Quantum Materials Database"}, "ground_state": {"method": "r²SCAN+rVV10", "program": "our DFT code", "energy_above_hull_meV_per_atom": 6, "magnetic_order": "none"}, "notes_on_the_results": {"notes": ["Part of Tl 6p lies far down, among the s bands, which pull its lower mark down to −12.0 eV, and can pull its centre too, which comes out at −3.44 eV, so neither is given as a value.", "Part of Ta 5d lies far down, among the s bands, which pull its lower mark down to −7.6 eV, and can pull its centre too, which comes out at −2.11 eV, so neither is given as a value.", "The highest energy at which Rb 4p holds most of the states is −10.09 eV, and the next band begins 4.30 eV above that."]}, "run_times": {"this_property": ["Our DFT code, r²SCAN+rVV10 single point with density of states (8 atoms, 5×5×5 k-mesh, 10×10×10 k-mesh for the density of states): 33 s on 16 vCPUs (Intel Xeon)."]}}